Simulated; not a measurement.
{"formula": "ScInSe2", "space_group": "R-3m", "property": "effective masses", "method": {"name": "r²SCAN+rVV10 without spin–orbit coupling or phonons, as the bare bands' conductivity masses, averaged over each edge's carriers at 300 K", "program": "The DFT code and BoltzTraP2 26.3.1"}, "notes": ["A carrier's mass is the harmonic mean over directions.", "The distance to the next band is the least at one k-point, among the states within 0.1 eV of the edge.", "Coordinates of k are in the reciprocal axes of the conventional cell."], "caution": "Some of these results are doubtful; see the notes after them.", "structure": {"cell": {"a": 3.896, "c": 22.827}, "sites": [["Sc", "3a", 0, 0, 0], ["In", "3b", 0, 0, 0.5], ["Se", "6c", 0, 0, 0.2665]], "relaxed_in": "r²SCAN+rVV10", "starting_structure": "a calculated one, made by putting other elements into a structure from the Materials Project or the Crystallography Open Database and relaxing it with the learned potential PET-OMat"}, "values": {"electron_mass_mₑ": 0.93, "electron_masses_by_direction_mₑ": {"in the ab plane": 0.68, "along c": 3.4}, "electron_density_of_states_mass_mₑ": 2.6, "effective_density_of_conduction_states_at_300_K_per_cm3": 1e+20, "conduction_bottom_at": "zone-boundary point k = (0.5, 0, 0.5)", "distance_to_the_next_conduction_band_eV": 0.03, "hole_mass_mₑ": 0.21, "hole_masses_by_direction_mₑ": {"in the ab plane": 0.42, "along c": 0.11}, "hole_density_of_states_mass_mₑ": 0.26, "effective_density_of_valence_states_at_300_K_per_cm3": 3.3e+18, "valence_top_at": "zone-boundary point k = (0, 0, 1.5)", "distance_to_the_next_valence_band_eV": 1.52}, "ground_state": {"method": "r²SCAN+rVV10", "program": "dft", "energy_above_hull_meV_per_atom": 36, "magnetic_order": "none"}, "notes_on_the_results": {"notes": ["HSE06 puts the conduction bottom at zone-boundary point k = (0, 0.5, 1), so the electrons' masses may differ from these.", "The gap of these bands, 0.24 eV, is well under HSE06's with spin–orbit coupling, 0.46, so a light band's mass is probably too light.", "The remaining notes are on the crystal's structure and ground state.", "In r²SCAN+rVV10, a gap as narrow as this crystal's is often half the real one, or less."], "on_the_method": {"known_error": "These bands' gap is far from HSE06's, which our tests don't cover, and a light band's mass can then be off by a factor of two or more."}}, "run_times": {"this_property": ["r²SCAN+rVV10 single point with band energies, 6 runs (4 atoms, 256 k-points): from 7 s (bands at 66 k-points) to 11 s (bands at 320 k-points) on 4 vCPUs (AMD EPYC), summing to 56 s.", "BoltzTraP2, band interpolation and Boltzmann transport (4 atoms, 3 bands, 654 irreducible k-points): 38 s on 4 vCPUs (AMD EPYC).", "Together these used 6.3 vCPU-minutes."]}}